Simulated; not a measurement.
{"formula": "SeIBr", "space_group": "Cm", "property": "effective masses", "method": {"name": "r²SCAN+rVV10 without spin–orbit coupling or phonons, as the bare bands' conductivity masses, averaged over each edge's carriers at 300 K", "program": "The DFT code and BoltzTraP2 26.3.1"}, "notes": ["A carrier's mass is the harmonic mean over directions.", "The distance to the next band is the least at one k-point, among the states within 0.1 eV of the edge.", "Spin–orbit coupling on its heavy atoms can change the masses markedly.", "Coordinates of k are in the reciprocal axes of the conventional cell."], "caution": "Some of these results are doubtful; see the notes after them.", "values": {"electron_mass_mₑ": 0.57, "electron_masses_by_direction_mₑ": {"at 17° from [101]": 0.29, "along b": 0.67, "at 2° from [10−1]": 3.1}, "electron_density_of_states_mass_mₑ": 1.2, "effective_density_of_conduction_states_at_300_K_per_cm3": 3.5e+19, "conduction_bottom_at": "near k = (0.53, 0, 0.28)", "distance_to_the_next_conduction_band_eV": 1.19, "hole_mass_mₑ": 1.1, "hole_masses_by_direction_mₑ": {"at 17° from the normal to the ab plane": 0.57, "along b": 1.1, "at 17° from a": 13}, "hole_density_of_states_mass_mₑ": 1.9, "effective_density_of_valence_states_at_300_K_per_cm3": 6.4e+19, "valence_top_at": "zone-boundary point k = (0, 0, 0.5)", "distance_to_the_next_valence_band_eV": 0.56}, "structure": {"cell": {"a": 8.494, "b": 7.924, "c": 6.516, "beta": 93.52}, "sites": [["Se", "2a", 0, 0, 0], ["Se", "2a", 0.1103, 0, 0.6781], ["I", "4b", 0.1392, 0.2441, 0.2144], ["Br", "2a", 0.3821, 0, 0.7698], ["Br", "2a", 0.7714, 0, 0.5034]], "relaxed_in": "r²SCAN+rVV10", "starting_structure": "a calculated one from the Open Quantum Materials Database"}, "ground_state": {"method": "r²SCAN+rVV10", "program": "dft", "energy_above_hull_meV_per_atom": 25, "magnetic_order": "none"}, "notes_on_the_results": {"notes": ["The gap of these bands, 0.92 eV, is well under HSE06's with spin–orbit coupling, 1.56, so a light band's mass is probably too light.", "The remaining notes are on the crystal's structure and ground state.", "The crystal's relaxation began in space group P1 with 6 atoms in the primitive cell, and ended within 0.03 Å of the higher symmetry of space group Cm.", "At its size, the gap in r²SCAN+rVV10 is typically 20 to 40% too narrow, by our tests, and can be under half the real one."], "on_the_method": {"known_error": "These bands' gap is far from HSE06's, which our tests don't cover, and a light band's mass can then be off by a factor of two or more."}}, "run_times": {"this_property": ["r²SCAN+rVV10 single point with band energies, 5 runs (6 atoms, 108 k-points): from 13 s (bands at 277 k-points) to 25 s (bands at 320 k-points) on 16 vCPUs (Intel Xeon), summing to 88 s.", "r²SCAN+rVV10 single point with band energies (6 atoms, 108 k-points, bands at 1 k-point): 16 s on 4 vCPUs (Intel Xeon).", "BoltzTraP2, band interpolation and Boltzmann transport (6 atoms, 2 bands, 632 irreducible k-points): 8 s on 4 vCPUs (AMD EPYC).", "Together these used 25 vCPU-minutes."]}}